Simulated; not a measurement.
{"formula": "Ca2RuZnN", "space_group": "P4/mmm", "property": "Mössbauer parameters", "of": {"nucleus": "99Ru"}, "method": {"name": "r²SCAN", "program": "dft", "known_error": "In our tests its isomer shifts missed 11 measured ones by 0.06 mm/s on average, of a range of 1.9."}, "notes": ["The parameters are for atoms at rest. Velocities are for the γ ray of 89.4 keV. The coupling is eQVzz, for the excited level's tabulated quadrupole moment Q of +231 mb (Stone, IAEA, INDC(NDS)-0833, 2021).", "The isomer shift is against Ru metal, from the density at the nucleus by a straight line that is fitted to the measured shifts of 11 sites. Four of those are complex ions, which we calculated in salts of our own choice. We haven't compared this nucleus's calculated couplings with measured ones."], "values": {"sites": {"Ru": {"isomer_shift_mm_per_s": -0.03, "quadrupole_coupling_mm_per_s": -1.54, "Vzz_1e21_V_per_m2": -19.9, "asymmetry": 0, "Vzz_axis": "along c (towards a neighbouring N)"}}}, "structure": {"cell": {"a": 4.968, "c": 3.796}, "sites": [["Ca", "2e", 0, 0.5, 0.5], ["Ru", "1a", 0, 0, 0], ["Zn", "1c", 0.5, 0.5, 0], ["N", "1b", 0, 0, 0.5]], "relaxed_in": "r²SCAN", "starting_structure": "a calculated one from the Alexandria database"}, "ground_state": {"method": "r²SCAN", "program": "dft", "energy_above_hull_meV_per_atom": 86, "magnetic_order": "none"}, "notes_on_the_results": {"notes": ["By Löwdin's projections, Ru's d orbitals hold 7.24 electrons, and dxy + dx²−y² − (dxz + dyz)/2 − dz² is +0.94, with z along the axis of Vzz. These counts move charge from anions to cations, so they compare only between sites with like neighbours, and to about 0.03 electron. A positive imbalance makes Vzz more positive, but uneven p orbitals, which aren't counted, often outweigh it."]}, "run_times": {"this_property": ["r²SCAN single point with electric field gradients, 2 runs (5 atoms): 15 s (1,944 k-points) and 35 s (4,312 k-points) on 4 vCPUs (AMD EPYC).", "r²SCAN single point (5 atoms, 882 k-points): 9 s on 4 vCPUs (AMD EPYC).", "Together these used 3.9 vCPU-minutes."]}}